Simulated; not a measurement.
{"title": "Later ligand exchange, on amorphous InGaZnO₄ with 6.9 OH per nm²: first SiH(NMe₂)₃ binds at O–H and loses NMe₂ as HNMe₂; and in this step the grafted group loses NMe₂ as HNMe₂ to another O–H", "sort": "later ligand exchange", "process": "Steps of this sort occur in a precursor's half-cycle of atomic layer deposition. These molecules and this surface are one of many combinations that were calculated for comparison, and need not be a working process.", "equation": "O–H* + O–SiH(NMe₂)₂* → (O)₂SiH(NMe₂)* + HNMe₂", "notation": "A star marks what is bound to the surface. The atoms before a grafted atom count the surface's hydrogens that its ligands have taken, and it may be bonded to more. NMe₂ is dimethylamido.", "surface": "amorphous InGaZnO₄ with 6.9 OH per nm², carrying the product of O–H* + SiH(NMe₂)₃ → O–SiH(NMe₂)₂* + HNMe₂. Its Si atom is bonded to one O of the face's own", "molecules": ["SiH(NMe₂)₃, tris(dimethylamino)silane (3DMAS)", "HNMe₂, dimethylamine"], "series": [{"series": "on several surfaces: first SiH(NMe₂)₃ binds at X–H and loses NMe₂ as HNMe₂; and in this step the grafted group loses NMe₂ as HNMe₂ to another X–H", "what_changes": "the surface", "here": "amorphous InGaZnO₄ with 6.9 OH per nm²"}, {"series": "on amorphous InGaZnO₄ with 6.9 OH per nm²: first SiHL₃ binds at O–H and loses L as HL; and in this step the grafted group loses L as HL to another O–H", "what_changes": "the ligand L", "here": "NMe₂"}, {"series": "on amorphous InGaZnO₄ with 6.9 OH per nm²: first a precursor of Si binds at O–H and loses NMe₂ as HNMe₂; and in this step the grafted group loses NMe₂ as HNMe₂ to another O–H", "what_changes": "the rest of the precursor", "here": "SiH(NMe₂)₃"}, {"series": "on amorphous InGaZnO₄ with 6.9 OH per nm²: SiH(NMe₂)₃ loses one NMe₂ after another, the first as it arrives from the gas", "what_changes": "the number of ligands already lost", "here": 1}], "method": {"slab": "The slab was cut from a glass that the learned potential PET-MAD-S 1.6 quenched from the melt, and that r²SCAN+rVV10 relaxed to zero stress. Its lower part is held, and carries three split water molecules. That potential placed the water, and annealed the slab, and r²SCAN+rVV10 then chose among several forms. This is one patch of 1.2 nm² of one glass, whose sites differ from each other and from other patches'. For this record DFT relaxed all but the 49 held atoms of the slab's 124 (Ga₁₂In₁₂Zn₁₂SiC₄H₂₆N₂O₅₅), in a periodic cell of 10.83 by 10.76 Å at 88° (1.16 nm²) that is 30 Å high.", "dft": "Plane-wave PAW DFT in our DFT code, with a cutoff of 540 eV (around which the plane waves fade out), the Γ point alone, Gaussian smearing of 0.01 eV and a dipole correction. Each gas is one molecule in a box, at the same cutoff. Structures were converged on r²SCAN+rVV10's own forces, to 0.03 eV/Å unless a doubt says otherwise, by our optimiser, in which a learned potential only chooses the next point. Each energy is then a single point with a search for lower electronic states, magnetic ones included. The values in HSE06-D3(BJ), rev-vdW-DF2 and RPBE are such single points on r²SCAN+rVV10's structures, and not those methods' own minima or saddles. RPBE has no dispersion term, so can put a state that dispersion binds, as it does a large adsorbed molecule, far too high.", "search": "Paths were searched with the potential PET-MAD (PET-MAD-S 1.6, learned from r²SCAN without spin), with D3(BJ) added. From 18 choices of reacting atoms it relaxed 224 poses with the bonds half made, tried to climb from 33 of them to saddles, and drove the bonds from 20 other starts, and found 28 paths, repeats included. The choices were of these sorts: at an OH bonded to one Ga and one In, with that group's own hydrogen; at an OH bonded to one Ga, with that group's own hydrogen; at an OH bonded to one Ga and one In, with the proton of a neighbour, an OH bonded to one Ga and one In; at an O atom bonded to three Ga, with the proton of a neighbour, an OH bonded to one Ga and one In; at an O atom bonded to two Ga and one In, with the proton of a neighbour, an OH bonded to one Ga and one In; at an O atom bonded to two Ga and one Zn, with the proton of a neighbour, an OH bonded to one Ga. A second learned potential made 190 further searches for saddles. The path that is given began as the second potential's proposal. 10 of the lowest paths were then tried in DFT. The record gives one that runs downhill from the gas if there is one, and otherwise the lowest, preferring those without side reactions. Each saddle has a negative curvature in DFT, and was followed down on both sides. A lower path, or another reaction altogether, may exist.", "zero_point_terms": "They are harmonic, from the vibrations of 20 atoms at and around the reacting bonds, with all the others held. Each is for r²SCAN+rVV10's own states, and needn't suit a method whose value is between others.", "warnings": "The optimiser's points go through the program's interface for dynamics, which can warn of a trajectory's energy whenever the search jumps to an unrelated structure. A real change of electronic state at a given structure shows against its single point, and is then listed as a doubt."}, "known_errors": ["This sort of step missed our check against measurements. Against 4 measured apparent activation energies, of silanes with silica's OH and of water with Al–CH₃, with zero-point terms added, r²SCAN+rVV10 was off by 0.27 eV on average (31% of their mean size), and too low in 2. On the same structures the error was 0.26 eV (30%) in HSE06-D3(BJ), 0.28 eV (33%) in rev-vdW-DF2, 0.48 eV (56%) in RPBE. Of 5 differences over 0.3 eV between those cases, r²SCAN+rVV10 had the right sign in 3, and was off by 0.45 eV (55%) on average. One reference was measured in supercritical CO₂, and one is our slope through two measured rates. No barrier of a metal precursor, or on a nitride, was checked. As a rough test of energies, one molecule's ligand exchanges in r²SCAN+rVV10 released this share of a whole cycle's measured heat, which includes the film's condensation: 72% for Al₂O₃.", "In 97 random steps of this kind, searched with one potential, a second search with twice the tries found a path more than 0.1 eV lower, or one with no barrier, in 16, where barriers averaged 0.9 eV. Three slower ones hadn't ended, and neither search can find a mechanism that wasn't among its routes.", "On our structures, mostly of non-metals, VASP's single points repeated 133 of r²SCAN+rVV10's barriers to 0.008 eV on average (1% of their mean size), and 159 reaction energies to 0.012 eV (1%). A finer k-mesh moved such values by under 0.01 eV on average (under 1%), and by 0.17 eV at most.", "Energies are electronic ones, extrapolated to no smearing, with no zero-point, thermal or entropy terms and no spin–orbit coupling. They hold for this slab and coverage, and the slab's size wasn't varied for this case."], "doubts": ["Some of these results are doubtful; see the notes after them."], "reacting_bonds": {"site_and_mechanism": "at an O atom bonded to two Ga and one In, with the proton of a neighbour, an OH bonded to one Ga and one In", "bonds_to_form": ["H104–N117", "Si105–O77"], "bonds_to_break": ["O76–H104"], "bonds_free_to_break_or_stay": ["Si105–N117"]}, "outcome": "Two saddles were found on the path.", "values": [{"quantity": "barrier", "definition": "The energy of saddle 2 less that of the surface before the step. It's the path's largest rise from a minimum to a later saddle. The path itself starts 0.16 eV above the latter, and no barrier between those two was calculated. In RPBE, another of the path's saddles or minima gives a larger value, which is the one given.", "eV": {"r²SCAN+rVV10": 1.29, "HSE06-D3(BJ)": 1.31, "rev-vdW-DF2": 1.2, "RPBE": 1.43}, "agreement": "The slab's 3 methods with dispersion span 0.11 eV, or 9% of r²SCAN+rVV10's value.", "zero_point_term_to_add_eV": {"r²SCAN+rVV10": 0.01}}, {"quantity": "reverse barrier", "definition": "The energy of saddle 2 less that of the path's end. It's the largest such rise on the way back from the path's end. In RPBE, another of the path's saddles or minima gives a larger value, which is the one given.", "eV": {"r²SCAN+rVV10": 0.71, "HSE06-D3(BJ)": 0.72, "rev-vdW-DF2": 0.65, "RPBE": 0.86}, "agreement": "The slab's 3 methods with dispersion span 0.07 eV, or 10% of r²SCAN+rVV10's value.", "zero_point_term_to_add_eV": {"r²SCAN+rVV10": 0.02}}, {"quantity": "reaction energy", "definition": "The energy of the products apart less that of the surface before the step. It's negative where the step releases energy. The surface after was relaxed from this path's end, and may not be in its lowest form.", "eV": {"r²SCAN+rVV10": 1.22, "HSE06-D3(BJ)": 1.24, "rev-vdW-DF2": 1.11, "RPBE": 0.5}, "agreement": "The slab's 3 methods with dispersion agree on the sign, and span 0.13 eV, or 11% of r²SCAN+rVV10's value. RPBE, without dispersion, has the same sign as r²SCAN+rVV10.", "zero_point_term_to_add_eV": {"r²SCAN+rVV10": -0.04}}, {"quantity": "reaction energy to the lowest product found", "definition": "The same equation's energy, to the lowest product of a separate search over sites and conformers, which a learned potential proposed and DFT relaxed. No path to that product was calculated. This case's series take this value. Its route or site, before it relaxed: at an OH bonded to one Ga, with that group's own hydrogen. In it O97 is bonded to Si105 and Ga83; Si105 is bonded to H106, O97, O66 and N117.", "eV": {"r²SCAN+rVV10": 0.23, "HSE06-D3(BJ)": 0.19, "rev-vdW-DF2": 0.21, "RPBE": -0.73}, "agreement": "The slab's 3 methods with dispersion agree on the sign, and span 0.04 eV, or 17% of r²SCAN+rVV10's value. RPBE, without dispersion, has the opposite sign to r²SCAN+rVV10."}, {"quantity": "reaction energy before anything leaves", "definition": "The energy of the path's end less that of the surface before the step.", "eV": {"r²SCAN+rVV10": 0.58, "HSE06-D3(BJ)": 0.58, "rev-vdW-DF2": 0.55, "RPBE": 0.56}, "agreement": "The slab's 3 methods with dispersion agree on the sign, and span 0.03 eV, or 5% of r²SCAN+rVV10's value. RPBE, without dispersion, has the same sign as r²SCAN+rVV10.", "zero_point_term_to_add_eV": {"r²SCAN+rVV10": 0.0}}, {"quantity": "desorption energy of what leaves", "definition": "The energy of the products apart less that of the path's end. It includes the surface's relaxation afterwards, and no barrier to it was searched for.", "eV": {"r²SCAN+rVV10": 0.64, "HSE06-D3(BJ)": 0.65, "rev-vdW-DF2": 0.57, "RPBE": -0.07}, "agreement": "The slab's 3 methods with dispersion agree on the sign, and span 0.08 eV, or 13% of r²SCAN+rVV10's value. RPBE, without dispersion, has the opposite sign to r²SCAN+rVV10.", "zero_point_term_to_add_eV": {"r²SCAN+rVV10": -0.04}}], "rate_constants": {"about": "log₁₀ of rates in s⁻¹ over one saddle at one site, by harmonic transition-state theory. Each takes its method's energies, and r²SCAN+rVV10's quantum vibrations of the atoms that the zero-point terms cover, with those under 50 cm⁻¹ raised to that. The spread is that of the methods with dispersion. It isn't the whole error, since tunnelling, other paths, anharmonic motion and the other atoms' entropy are left out. None is given where a barrier is too low for the theory, or from a molecule that the method binds by under 3kT. They haven't been checked against measurements, and aren't rates of growth or etching.", "tables": [{"of": "From the surface before the step over saddle 2. In RPBE another saddle or minimum gives a larger rise, so there the step is probably slower.", "rates": [{"celsius": 100, "log10_per_second": {"r²SCAN+rVV10": -4.6, "HSE06-D3(BJ)": -4.9, "rev-vdW-DF2": -3.5, "RPBE": -5.3}, "spread_in_decades": 1.4}, {"celsius": 200, "log10_per_second": {"r²SCAN+rVV10": -0.9, "HSE06-D3(BJ)": -1.1, "rev-vdW-DF2": 0.0, "RPBE": -1.4}, "spread_in_decades": 1.1}, {"celsius": 300, "log10_per_second": {"r²SCAN+rVV10": 1.6, "HSE06-D3(BJ)": 1.4, "rev-vdW-DF2": 2.3, "RPBE": 1.1}, "spread_in_decades": 0.9}, {"celsius": 400, "log10_per_second": {"r²SCAN+rVV10": 3.3, "HSE06-D3(BJ)": 3.1, "rev-vdW-DF2": 3.9, "RPBE": 2.9}, "spread_in_decades": 0.8}]}, {"of": "Backwards from the path's end over saddle 2. The molecule can desorb instead, so this doesn't rank gases by how readily they react. In RPBE another saddle or minimum gives a larger rise, so there the step is probably slower.", "rates": [{"celsius": 100, "log10_per_second": {"r²SCAN+rVV10": 1.8, "HSE06-D3(BJ)": 1.6, "rev-vdW-DF2": 2.6, "RPBE": null}, "spread_in_decades": 1.0}, {"celsius": 200, "log10_per_second": {"r²SCAN+rVV10": 3.9, "HSE06-D3(BJ)": 3.7, "rev-vdW-DF2": 4.4, "RPBE": null}, "spread_in_decades": 0.7}, {"celsius": 300, "log10_per_second": {"r²SCAN+rVV10": 5.2, "HSE06-D3(BJ)": 5.0, "rev-vdW-DF2": 5.6, "RPBE": null}, "spread_in_decades": 0.6}, {"celsius": 400, "log10_per_second": {"r²SCAN+rVV10": 6.1, "HSE06-D3(BJ)": 6.0, "rev-vdW-DF2": 6.5, "RPBE": null}, "spread_in_decades": 0.5}]}]}, "states": {"about": "All of these are r²SCAN+rVV10's, unless a key names another method. An atom's number is its place in the cell, and a bonded neighbour is any atom within about 1.3 times the sum of the covalent radii, which at a saddle can be a mere contact. Energies count from the surface before the step, with any arriving gas far away. An imaginary wavenumber is from DFT's curvature along a direction that the optimiser's model gave, so its size is a lower limit. Stiff vibrations are the harmonic ones above 1300 cm⁻¹, of the atoms around the reacting bonds alone. A slab's gap and edges are those of the whole thin slab at its k-points, surface states and underside included, so they aren't the material's own. Where a molecule has no bound empty level, its LUMO is a state of its box. The dipole is the whole cell's, and is positive where its positive end is on top.", "in_order": [{"state": "the surface before the step", "is": "a minimum", "energy_eV": 0.0, "lengths_Å": {"H104–N117": 3.58, "Si105–O77": 3.76, "O76–H104": 0.99, "Si105–N117": 1.79}, "bonded_neighbours_Å": {"O76": "H104 0.99, Ga65 1.86, In63 2.17", "O77": "Ga70 1.88, Ga65 1.90, In59 2.16", "H104": "O76 0.99", "Si105": "H106 1.48, O66 1.60, N108 1.75, N117 1.79", "N117": "C116 1.48, C118 1.48, Si105 1.79"}, "bader_charges_e": {"O76": -1.29, "O77": -1.3, "H104": 0.61, "Si105": 3.13, "N117": -1.45}, "gap_eV": {"r²SCAN+rVV10": 1.88, "HSE06-D3(BJ)": 3.02}, "band_edges_from_the_vacuum_eV": {"r²SCAN+rVV10": {"highest_filled": -5.55, "lowest_empty": -3.67}, "HSE06-D3(BJ)": {"highest_filled": -6.37, "lowest_empty": -3.35}}, "dipole_e_Å": -0.16}, {"state": "the path's start", "is": "a minimum", "energy_eV": 0.16, "lengths_Å": {"H104–N117": 2.03, "Si105–O77": 3.42, "O76–H104": 0.97, "Si105–N117": 1.74}, "other_bonds_since_the_reactants": "O66–Ga70 and Ga81–N108 formed, and O66–Ga81 parted"}, {"state": "saddle 1", "is": "a saddle", "energy_eV": 1.13, "lengths_Å": {"H104–N117": 1.3, "Si105–O77": 1.84, "O76–H104": 1.16, "Si105–N117": 1.87}, "angles_deg": {"O76–H104–N117": 172, "Si105–N117–H104": 115, "N117–Si105–O77": 90}, "imaginary_wavenumber_per_cm": 276, "bonded_neighbours_Å": {"O76": "H104 1.16, Ga65 1.83, In63 2.10", "O77": "Si105 1.84, Ga65 1.93, Ga70 2.29", "H104": "O76 1.16, N117 1.30", "Si105": "H106 1.52, O66 1.64, O77 1.84, N117 1.87, N108 1.90", "N117": "H104 1.30, C116 1.47, C118 1.47, Si105 1.87"}, "bader_charges_e": {"O76": -1.3, "O77": -1.46, "H104": 0.58, "Si105": 3.15, "N117": -1.38}, "gap_eV": {"r²SCAN+rVV10": 1.85, "HSE06-D3(BJ)": 2.86}, "dipole_e_Å": -0.13, "other_bonds_since_the_reactants": "O66–Ga70 and Ga81–N108 formed, and In59–O77, O66–Ga81 and Ga70–O77 parted"}, {"state": "intermediate 1", "is": "a minimum", "energy_eV": 1.09, "lengths_Å": {"H104–N117": 1.1, "Si105–O77": 1.76, "O76–H104": 1.43, "Si105–N117": 1.94}, "other_bonds_since_the_reactants": "O66–Ga70 and Ga81–N108 formed, and In59–O77, O66–Ga81 and Ga70–O77 parted"}, {"state": "saddle 2", "is": "a saddle", "energy_eV": 1.29, "lengths_Å": {"H104–N117": 1.05, "Si105–O77": 1.63, "O76–H104": 1.58, "Si105–N117": 2.5}, "angles_deg": {"O76–H104–N117": 158, "Si105–N117–H104": 103, "N117–Si105–O77": 91}, "imaginary_wavenumber_per_cm": 86, "bonded_neighbours_Å": {"O76": "Ga65 1.78, In63 2.02", "O77": "Si105 1.63, Ga65 1.91", "H104": "N117 1.05", "Si105": "H106 1.48, O77 1.63, O66 1.65, N108 1.87", "N117": "H104 1.05, C116 1.46, C118 1.46"}, "bader_charges_e": {"O76": -1.29, "O77": -1.55, "H104": 0.49, "Si105": 3.1, "N117": -1.14}, "gap_eV": {"r²SCAN+rVV10": 1.79, "HSE06-D3(BJ)": 2.82}, "dipole_e_Å": -0.07, "other_bonds_since_the_reactants": "Ga57–O79, O66–Ga70 and Ga81–N108 formed, and In59–O77, O66–Ga81 and Ga70–O77 parted"}, {"state": "the path's end", "is": "a minimum", "energy_eV": 0.58, "lengths_Å": {"H104–N117": 1.02, "Si105–O77": 1.62, "O76–H104": 1.96, "Si105–N117": 3.99}, "bonded_neighbours_Å": {"O76": "Ga65 1.78, In63 2.04", "O77": "Si105 1.62, Ga65 1.93, In59 2.59", "H104": "N117 1.02", "Si105": "H106 1.47, O66 1.61, O77 1.62, N108 1.85", "N117": "H104 1.02, C118 1.45, C116 1.45"}, "bader_charges_e": {"O76": -1.28, "O77": -1.55, "H104": 0.42, "Si105": 3.14, "N117": -1.08}, "gap_eV": {"r²SCAN+rVV10": 1.17, "HSE06-D3(BJ)": 2.19}, "dipole_e_Å": -0.24, "other_bonds_since_the_reactants": "O66–Ga70 and Ga81–N108 formed, and In59–O77, O66–Ga81 and Ga70–O77 parted"}, {"state": "the surface after the step", "is": "a minimum", "lengths_Å": {"Si105–O77": 1.62}, "stiff_vibrations_per_cm": [2282], "bonded_neighbours_Å": {"O76": "Ga65 1.77, In63 2.03", "O77": "Si105 1.62, Ga65 1.94, In59 2.58", "Si105": "H106 1.47, O66 1.60, O77 1.62, N108 1.85"}, "bader_charges_e": {"O76": -1.27, "O77": -1.55, "Si105": 3.14}, "gap_eV": {"r²SCAN+rVV10": 1.83, "HSE06-D3(BJ)": 2.97}, "band_edges_from_the_vacuum_eV": {"r²SCAN+rVV10": {"highest_filled": -5.48, "lowest_empty": -3.65}, "HSE06-D3(BJ)": {"highest_filled": -6.3, "lowest_empty": -3.33}}, "dipole_e_Å": -0.12, "other_bonds_since_the_reactants": "O66–Ga70 and Ga81–N108 formed, and O66–Ga81 and Ga70–O77 parted"}, {"state": "the leaving gas", "is": "a molecule of C₂H₇N", "lengths_Å": {"H104–N117": 1.01}, "bonded_neighbours_Å": {"H104": "N117 1.01", "N117": "H104 1.01, C116 1.45, C118 1.45"}, "bader_charges_e": {"H104": 0.34, "N117": -1.03}, "homo_lumo_gap_eV": {"r²SCAN+rVV10": 5.15, "HSE06-D3(BJ)": 5.6}}]}, "structures": {"about": "Positions in Å of the reacting groups and the atoms that hold them, with the vacuum along +z. The slab is periodic in its plane, so two bonded atoms may be printed a cell apart. The minima and saddles are r²SCAN+rVV10's.", "the path's start": "In59 6.68 1.36 13.56; In63 1.49 2.56 16.07; Ga65 4.73 3.20 14.72; O66 8.30 3.48 17.19; Ga70 8.47 3.35 15.25; O76 3.60 3.23 16.22; O77 6.60 2.99 14.99; H104 4.14 3.35 17.03; Si105 7.25 4.16 18.14; H106 7.79 4.43 19.50; N108 6.96 5.87 17.52; C116 4.90 3.71 19.43; N117 5.73 3.33 18.29; C118 5.81 1.87 18.14; H119 4.81 4.79 19.50; H120 5.30 3.33 20.39; H121 3.89 3.30 19.31; H122 6.29 1.38 19.00; H123 4.79 1.47 18.05; H124 6.37 1.63 17.23", "saddle 1": "In59 6.74 1.40 13.52; In63 1.50 2.57 16.07; Ga65 4.64 3.28 14.84; O66 8.37 3.33 17.05; Ga70 8.66 3.30 15.24; O76 3.46 3.31 16.24; O77 6.40 3.44 15.60; H104 4.24 3.19 17.09; Si105 6.84 3.86 17.33; H106 7.16 4.09 18.80; N108 6.76 5.74 17.03; C116 4.73 3.54 19.19; N117 5.25 3.06 17.91; C118 5.52 1.62 17.98; H119 4.42 4.58 19.10; H120 5.47 3.46 19.99; H121 3.84 2.95 19.46; H122 6.23 1.38 18.78; H123 4.58 1.08 18.17; H124 5.94 1.30 17.02", "saddle 2": "In59 6.66 1.40 13.54; In63 1.41 2.53 16.09; Ga65 4.41 3.25 14.93; O66 8.41 3.69 16.87; Ga70 8.94 3.45 15.16; O76 3.19 3.46 16.20; O77 6.10 3.29 15.81; H104 3.91 3.88 17.54; Si105 6.80 3.84 17.18; H106 6.87 3.23 18.52; N108 6.78 5.71 17.12; C116 4.15 4.65 19.45; N117 4.59 3.82 18.34; C118 4.55 2.41 18.73; H119 4.00 5.68 19.13; H120 4.89 4.64 20.26; H121 3.19 4.30 19.87; H122 5.27 2.21 19.52; H123 3.55 2.11 19.07; H124 4.81 1.80 17.86", "the path's end": "In59 6.66 1.44 13.56; In63 1.55 2.53 16.13; Ga65 4.35 3.21 14.81; O66 8.22 3.35 16.92; Ga70 8.96 3.37 15.23; O76 3.43 3.30 16.33; O77 6.22 3.33 15.28; H104 3.32 4.55 17.83; Si105 6.68 3.76 16.77; H106 5.82 3.33 17.88; N108 6.74 5.61 16.90; C116 2.68 6.30 18.69; N117 3.44 5.06 18.71; C118 3.02 4.18 19.79; H119 2.95 6.88 17.81; H120 2.92 6.89 19.57; H121 1.59 6.15 18.67; H122 3.27 4.63 20.76; H123 1.94 3.98 19.79; H124 3.55 3.23 19.71"}, "notes_on_the_results": {"doubts": ["The step draws O66 and O77, which are to hold Si105, from 4.5 to 2.6 Å apart. Its energies include any strain of that, and may be far lower at a closer pair."]}, "run_times": ["search for the lowest product with the learned potential PET-MAD and D3(BJ), 2 runs (124 to 134 atoms): 768 to 817 s each on 16 vCPUs (AMD EPYC).", "first guesses at the step's saddles with the learned potential PET-MAD and D3(BJ), 2 runs (124 to 134 atoms): 571 to 975 s each on 16 vCPUs (AMD EPYC).", "relaxations with a learned potential, and not DFT, 2 runs (114 to 124 atoms): 17 to 38 s each on one shared H100.", "checks of the proposed structures with the learned potential PET-MAD and D3(BJ), 3 runs (124 to 134 atoms): 79 to 134 s each on 8 vCPUs (AMD EPYC).", "r²SCAN+rVV10 relaxation in our DFT code, with the learned potential PET-MAD choosing the steps, 12 runs (105 to 124 atoms): 46 to 204 s each on 16 vCPUs (AMD EPYC, Intel Xeon).", "r²SCAN+rVV10 single point in our DFT code, with a search for lower electronic states, 17 runs (105 to 124 atoms): 52 to 190 s each on 16 vCPUs (AMD EPYC, Intel Xeon, Intel Xeon 6975P-C).", "r²SCAN+rVV10 relaxation of a molecule in our DFT code, with the learned potential PET-MAD choosing the steps, 3 runs (10 to 29 atoms): 25 to 76 s each on 8 vCPUs (AMD EPYC, Intel Xeon).", "r²SCAN+rVV10 single point of a molecule in our DFT code, with a search for lower electronic states, 3 runs (10 to 29 atoms): 27 to 67 s each on 8 vCPUs (AMD EPYC, Intel Xeon).", "search for the step's paths with the learned potential PET-MAD and D3(BJ) (124 atoms): 6,996 s on 16 vCPUs (AMD EPYC).", "searches for saddles and their ends with a learned potential, and not DFT, 3 runs (124 atoms): 36 to 515 s each on one shared H100.", "turning groups about their bonds, with no energies: 3 s on 4 vCPUs (AMD EPYC).", "r²SCAN+rVV10 search for saddles and their ends in our DFT code, with the learned potential PET-MAD choosing the steps, 2 runs (124 atoms): 1,925 to 3,454 s each on 16 vCPUs (Intel Xeon).", "rev-vdW-DF2 single point in our DFT code, with a search for lower electronic states, 2 runs (114 to 124 atoms): 55 to 61 s each on 16 vCPUs (AMD EPYC, Intel Xeon 6975P-C).", "RPBE single point in our DFT code, with a search for lower electronic states, 2 runs (114 to 124 atoms): 69 to 103 s each on 16 vCPUs (Intel Xeon).", "HSE06-D3(BJ) single point in our DFT code, with a search for lower electronic states, 2 runs (114 to 124 atoms): 16 to 17 s each on one H100.", "ωB97M-V single point in our DFT code, with a search for lower electronic states (114 atoms): 37 s on one H100.", "rev-vdW-DF2 single point of a molecule in our DFT code, with a search for lower electronic states (10 atoms): 48 s on 8 vCPUs (Intel Xeon).", "RPBE single point of a molecule in our DFT code, with a search for lower electronic states (10 atoms): 8 s on 8 vCPUs (Intel Xeon).", "HSE06-D3(BJ) single point of a molecule in our DFT code, with a search for lower electronic states (10 atoms): 54 s on 8 vCPUs (Intel Xeon).", "rev-vdW-DF2 single points on 4 structures in our DFT code, with a search for lower electronic states (124 atoms): 353 s on 16 vCPUs (Intel Xeon).", "RPBE single points on 4 structures in our DFT code, with a search for lower electronic states (124 atoms): 406 s on 16 vCPUs (Intel Xeon).", "HSE06-D3(BJ) single points on 4 structures in our DFT code, with a search for lower electronic states (124 atoms): 66 s on one H100.", "r²SCAN+rVV10 force constants by finite differences in our DFT code, 5 runs (114 to 124 atoms): 739 to 3,209 s each on 16 vCPUs (AMD EPYC, Intel Xeon).", "r²SCAN+rVV10 force constants by finite differences in our DFT code (10 atoms): 195 s on 8 vCPUs (Intel Xeon)."]}